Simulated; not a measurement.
{"film": "amorphous In–Zn oxide (In:Zn = 1:5)", "defect": "one H in an oxygen vacancy", "method": "Plane-wave PAW DFT in VASP 6.6.1, with the potentials In_d, Ga_d_GW, Zn, O and H, at 450 eV, in a periodic amorphous cell of about 72 metal atoms, made self-consistent at the one k-point (¼, ¼, ¼). Each run begins with a rough one in PBEsol, which in a charged cell gives a BRMIX warning, as it starts from neutral atoms. Every run is a single point at a structure that r²SCAN relaxed in our DFT code, in a cell that a learned potential had quenched. A defect's structure is a minimum from a search about one site. It needn't be the lowest there, nor its charge the stable one. The cell has one defect for about 100 O, and a uniform background cancels any charge. Its O are matched to the perfect film's by the least movement, which also names any vacant site, and a distance from the defect is from the nearest of that site and its H. r²SCAN and LAK are meta-GGAs, and HSE06 is a screened hybrid. A shift is a core electron's binding energy, as XPS sees it, less its element's mean in the perfect cell. An initial-state shift has no hole, and is that of the depth of r²SCAN's 1s level, for the metals too. A shift with the hole comes from the cost in total energy of taking an electron from one atom's O 1s, In 3d, Ga 2p or Zn 2p shell and out of the cell, while the valence electrons relax, without spin, and the atoms and the other core electrons are held. That cost less the 1s level's depth is set against its mean over eight O, or two atoms of that metal, drawn at random from the perfect cell, and the difference is added to the initial-state shift. A defect's cell is aligned with the perfect one on the levels of the half of the atoms that lie furthest from the defect. The atoms described are any hydroxyl's O, the nearest metal to any H on metal and, where electrons are trapped, the nearby metal or pair of metals whose spheres gain most s electrons in r²SCAN. Beside an H, those must also match the metals that hold the electrons in our DFT code. If that leaves no O or no metal, the most changed one is added, which is that within 4 Å whose 1s level the defect moves most, up or down. In, Ga and Zn count as bonded to O within 2.65, 2.35 and 2.5 Å, and to H within 2.45, 2.2 and 2.25, and H to O within 1.3.", "film's_making": "The film is modelled by 6 cubic, periodic and stoichiometric cells of 150 atoms, with no surface and no hydrogen of their own. A learned potential cooled each from a melt, at 30 K/ps from 1,900 to 700 K, at no pressure. Most compositions were cooled more slowly, but those like this one then tend to crystallise. 2 more of this film's cells were dropped for beginning to crystallise. r²SCAN relaxed the cells to zero pressure, though a cube keeps a shear stress of about 1 GPa, and aged them: it put a vacancy (neutral, and +2) or a proton at each O, or a hydride beside each metal atom, relaxed, undid that and relaxed again, and kept any form that was over 0.04 eV lower with no O–O or metal–metal bond. A wider search can still find lower ones. A sputtered or ALD film isn't made so, and its structure may differ.", "known_errors": "An initial-state shift can have the wrong sign beside a defect: in our first 450 or so defects, r²SCAN's hole added 0.4 to 1.0 eV at a hydroxyl, and took 0.3 to 1.0 eV from a metal with trapped electrons, 0.2 ± 0.1 from a hydride's metal and 0.1 ± 0.2 from an O beside a vacancy. Beside a charged defect that was alone, with no free carriers, the shifts would be roughly 0.2 eV higher for each positive charge and lower for each negative one, which can be 100% of them, and that isn't added. The few drawn atoms leave the zero of the shifts with a hole unsure by about 0.04 eV, or 8% of a shift of 0.5 eV. In five defects' cells, a cutoff of 600 eV or four k-points moved r²SCAN's shifts by at most 0.01 eV, or 2% of their mean size. Between gases, such shifts were within about 5% of those of PySCF with all electrons, though each metal had only two or three gases. No larger cell was tried, and no second code has repeated a film.", "lab_check": "Against hydroxyls' measured O 1s shifts in eight crystalline hydroxides and oxyhydroxides, r²SCAN's were 14% (0.16 eV) off on average, mostly too small, which passes our bar of 25%. LAK's and HSE06's were 12% off. In amorphous InGaZnO₄, ZnGa₂O₄ and ZnAl₂O₄, seven separations of O 1s from a metal's line, less the same in that metal's own oxide, were 92% (0.23 eV) off in r²SCAN, which misses that bar, though the sources themselves scatter by 0.1 to 0.3 eV. The shifts of metal–metal bonds in GaSe and InSe had the right sign and were 33% too small, but are too few for a test. No shift at a vacancy or a hydride was checked.", "series": "XPS shifts: single H atoms in oxygen vacancies in amorphous In–Zn oxide (In:Zn = 1:5)", "cell": {"name": "cell 4, site 113", "atoms_with_no_defect": "In12 Zn60 O78", "side_Å": 12.29, "film's_density_g/cm³": 5.92}, "charge": "−1", "hydrogen_is": "H on metal", "metals_about_the_vacant_site_in_the_perfect_film": "Zn4", "atoms_within_4_Å_of_the_defect_or_described_below,_by_their_numbers_in_this_cell,_xyz_in_Å": "the vacant site: -0.21 -0.27 0.23; H 149: 0.00 0.00 0.00; Zn 46: -0.04 -0.33 -1.73; Zn 34: 1.38 0.50 1.00; Zn 70: -1.50 1.12 -0.17; O 112: -2.66 -0.46 -0.18; Zn 39: -2.09 -1.46 1.41; O 130: 1.43 2.37 0.33; O 128: -1.27 1.41 -2.05; O 145: 1.54 0.39 -2.42; O 124: 0.89 0.37 2.84; O 108: 2.85 -0.67 0.59; In 2: -0.03 -1.65 2.89; O 137: -0.97 -1.97 -2.15; O 73: -1.81 -0.08 2.85; Zn 31: 2.26 1.74 -1.29; O 102: -1.62 2.47 1.15; In 10: -0.91 1.79 3.15; Zn 69: -2.93 -1.64 -1.77; Zn 63: -0.57 -3.64 -1.21; Zn 20: 0.51 3.71 -0.92; Zn 40: 2.55 -2.80 -0.84", "about_this_form": ["In r²SCAN this form's highest filled level lies over the conduction edge or within 0.3 eV of it, so in a larger cell the band may take its electrons.", "Its H is bonded as at charge +1, and metals nearby trap the two further electrons. Except in Ga-rich films with no In, such forms nearly always lie over their site's form at +1 in HSE06, even with the Fermi level at the conduction edge."], "atoms": [{"line": "O 1s of atom 73", "is": "the most changed O within 4 Å", "neighbours_(and_how_many_O_each_metal_has)": "Zn at 1.90 Å (4 O), Zn at 2.02 Å (3 O), In at 2.10 Å (6 O), In at 2.37 Å (4 O)", "from_the_defect_Å": 3.08, "in_the_perfect_film": "Zn at 1.96 Å (4 O), Zn at 2.04 Å (5 O), In at 2.12 Å (5 O), In at 2.20 Å (6 O)", "moved_from_there_Å": 0.28, "initial-state_shift_in_r²SCAN_eV": -0.54, "of_which_the_change_from_the_perfect_film_eV": -0.5, "shift_with_the_hole_eV": {"r²SCAN": -0.75, "LAK": -0.77, "HSE06": -0.79}}, {"line": "Zn 2p of atom 46", "is": "the nearest metal to an H on metal", "neighbours": "O at 1.87, 1.93 and 2.15 Å; H at 1.76 Å; nearest metal Zn at 2.58 Å", "from_the_defect_Å": 1.76, "in_the_perfect_film": "O at 1.89, 1.94, 1.94 and 2.24 Å; nearest metal Zn at 2.64 Å", "moved_from_there_Å": 0.12, "initial-state_shift_in_r²SCAN_eV": 0.77, "of_which_the_change_from_the_perfect_film_eV": 0.72, "shift_with_the_hole_eV": {"r²SCAN": 0.51, "LAK": 0.49, "HSE06": 0.53}}, {"line": "In 3d of atom 2", "is": "a metal with a share of the trapped electrons", "neighbours": "O at 2.14, 2.17, 2.22 and 2.37 Å; nearest metal Zn at 2.55 Å", "from_the_defect_Å": 3.0, "in_the_perfect_film": "O at 2.07, 2.12, 2.17, 2.18 and 2.32 Å; nearest metal Zn at 2.79 Å", "moved_from_there_Å": 0.15, "s_electrons_gained_in_r²SCAN": 0.15, "initial-state_shift_in_r²SCAN_eV": 0.0, "of_which_the_change_from_the_perfect_film_eV": -0.31, "shift_with_the_hole_eV": {"r²SCAN": -0.56, "LAK": -0.6, "HSE06": -0.64}}, {"line": "Zn 2p of atom 39", "is": "a metal with a share of the trapped electrons", "neighbours": "O at 1.96, 2.02 and 2.04 Å; nearest metal In at 2.55 Å", "from_the_defect_Å": 2.52, "in_the_perfect_film": "O at 1.94, 2.01, 2.04, 2.14 and 2.21 Å; nearest metal Zn at 2.79 Å", "moved_from_there_Å": 0.5, "s_electrons_gained_in_r²SCAN": 0.08, "initial-state_shift_in_r²SCAN_eV": 0.84, "of_which_the_change_from_the_perfect_film_eV": 0.83, "shift_with_the_hole_eV": {"r²SCAN": 0.17, "LAK": 0.11, "HSE06": 0.14}}], "other_atoms_within_4_Å": {"columns": "the atom (and its neighbours), its distance from the defect in Å, its initial-state shift in r²SCAN, and the change in that from the perfect film, in eV", "rows": ["Zn 34 (3 O and 1 H, was 4 O) 1.78 0.45 0.66", "Zn 70 (3 O and 1 H, was 4 O) 1.88 0.61 0.72", "O 112 (Zn4) 2.49 0.21 0.39", "O 130 (Zn4) 2.79 0.28 -0.01", "O 128 (Zn4) 2.80 -0.19 0.16", "O 145 (InZn3) 2.90 -0.20 -0.17", "O 124 (In2Zn2) 2.90 -0.08 -0.03", "O 108 (Zn3, was Zn4) 2.99 -0.23 -0.30", "O 137 (Zn4) 3.02 0.51 0.19", "Zn 31 (4 O) 3.13 0.07 -0.06", "O 102 (InZn3) 3.17 0.26 0.02", "In 10 (6 O) 3.64 -0.51 -0.23", "Zn 69 (4 O) 3.65 -0.01 0.15", "Zn 63 (4 O) 3.68 -0.34 -0.56", "Zn 20 (4 O) 3.86 0.60 0.04", "Zn 40 (3 O, was 4 O) 3.88 0.31 0.10"]}, "initial-state_shifts_in_r²SCAN_of_the_cell's_77_O": {"mean_change_from_the_perfect_film_of_the_9_within_4_Å_eV": -0.03, "greatest_eV": {"here": 0.82, "at_the_same_sites_in_the_perfect_film": 0.67}, "number_over_+0.8_eV": {"here": 1, "at_the_same_sites_in_the_perfect_film": 0}}, "rough_addition_to_the_shifts_beside_the_defect_if_it_were_alone,_with_no_background_or_free_carriers,_as_a_point_charge_in_the_film's_calculated_static_permittivity_eV": -0.23, "mean_seconds_for_one_hole_on_16_vCPUs,_with_the_last_two_starting_from_r²SCAN's_orbitals": {"the start in PBEsol": 124, "r²SCAN": 198, "LAK": 303, "HSE06": 1486}, "run_times": ["r²SCAN ground state, with core levels and field gradients, in VASP, 2 runs (150 atoms): 339 to 481 s each on 16 vCPUs (AMD EPYC, Intel Xeon).", "single points with a core hole in r²SCAN, then LAK, then HSE06, in VASP, 4 runs (150 atoms): 1,351 to 2,400 s each on 16 vCPUs (AMD EPYC).", "LAK ground state, with core levels and field gradients, in VASP (150 atoms): 756 s on 16 vCPUs (AMD EPYC).", "HSE06 ground state, with core levels and field gradients, in VASP (150 atoms): 2,131 s on 16 vCPUs (AMD EPYC)."]}